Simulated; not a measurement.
{"formula": "La4YGa5", "space_group": "P4/mmm", "property": "plasma frequency and Fermi velocity", "method": {"name": "r²SCAN", "program": "The DFT code and BoltzTraP2 26.3.1", "known_error": "In our tests on 28 metals, its plasma frequencies missed the measured ones by 13% in the median and were mostly too high, most of all in the magnets Fe and FeSn, at 1.7 and 2.6 times the measured."}, "notes": ["BoltzTraP2 interpolated the bands from 546 irreducible k-points. The sums over the Fermi surface are at 300 K, without spin–orbit coupling. The plasma frequency is Drude's, unscreened. All electrons are taken to have one mean free path λ, which isn't calculated. Correlations that make electrons heavier are left out."], "values": {"plasma_frequency_eV": 3.4, "rms_fermi_velocity_1e5_m_per_s": 5.07, "resistivity_times_mean_free_path_1e-16_ohm_m2": 26.1, "lowest_plasma_frequency_eV": 2.74, "highest_plasma_frequency_eV": 3.69, "resistivity_times_mean_free_path_along_best_axis_1e-16_ohm_m2": 21.7, "resistivity_times_mean_free_path_along_worst_axis_1e-16_ohm_m2": 43.5}, "structure": {"cell": {"a": 3.719, "c": 18.765}, "sites": [["La", "2g", 0, 0, 0.1928], ["La", "2g", 0, 0, 0.3978], ["Y", "1a", 0, 0, 0], ["Ga", "1d", 0.5, 0.5, 0.5], ["Ga", "2h", 0.5, 0.5, 0.086], ["Ga", "2h", 0.5, 0.5, 0.295]], "relaxed_in": "r²SCAN", "starting_structure": "a calculated one from the Alexandria database"}, "ground_state": {"method": "r²SCAN", "program": "dft", "energy_above_hull_meV_per_atom": 74, "magnetic_order": "none"}, "notes_on_the_results": {"notes": ["The plasma frequency is 3.69 eV in the ab plane and 2.74 along c, with a root mean square of 3.40. On their own k-mesh, these sums have 0.45 states per eV and atom at the Fermi level.", "The resistivity times λ is 21.7 × 10⁻¹⁶ Ω m² in the ab plane and 43.5 along c, with a harmonic mean of 26.1."]}, "run_times": {"this_property": ["r²SCAN single point with band energies (10 atoms, 256 k-points, bands at 45 k-points): 18 s on 4 vCPUs (AMD EPYC).", "r²SCAN single point with band energies, 6 runs (10 atoms, 256 k-points): from 14 s (bands at 100 k-points) to 27 s (bands at 320 k-points) on 16 vCPUs (AMD EPYC), summing to 2.0 min.", "BoltzTraP2, band interpolation and Boltzmann transport, 4 runs (10 atoms, 11 bands): from 10 s (45 irreducible k-points) to 13 s (220 irreducible k-points) on 4 vCPUs (AMD EPYC), summing to 46 s.", "Together these used 36 vCPU-minutes."]}}